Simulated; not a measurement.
{"formula": "CaLa2Fe3O9", "space_group": "Pnma", "property": "Bader charges", "method": {"name": "r²SCAN+U (U = 2.5 eV on Fe), with Bader's analysis of the density", "program": "our DFT code", "known_error": "In our tests on over 100 crystals, our DFT code's and VASP's mean charges of an element differed by 0.01 e in the median, and by about 0.3 e at most, in perchlorates, where our DFT code's match a calculation with all the electrons."}, "notes": ["Sites are numbered by element in the order of the structure's list, and are given only where an element's atoms differ by 0.05 e or more.", "A range is over the atoms of one site, which the magnetic order or its distortion makes unlike.", "A Bader charge is not an oxidation state: in a salt it's usually smaller, and in an alloy it also counts how the atoms share the space.", "Our own script averages the atoms' charges, and gives any maximum of the density on a bond between two like atoms of a non-metal or metalloid to those atoms.", "The remaining notes are on the crystal's structure and ground state.", "In our tests on oxides, the gap in r²SCAN with a U missed measured ones by 0.5 eV on average, and was about as often too wide as too narrow.", "r²SCAN+U can choose the wrong magnetic order, or give one to a crystal that really has none."], "caution": "The crystal's structure or ground state is in some doubt; see the notes after the results.", "values": {"mean_charges_e": {"Ca": 1.62, "La": 2.16, "Fe": 1.91, "O": -1.3}, "charges_of_unlike_sites_e": {"Fe1": {"from": 1.9, "to": 1.97}, "Fe2": 1.89, "O1": -1.23, "O2": -1.33, "O3": -1.31, "O4": {"from": -1.33, "to": -1.23}, "O5": {"from": -1.34, "to": -1.24}, "O6": -1.33}, "mean_basin_volumes_Å3": {"Ca": 11.8, "La": 17.1, "Fe": 7.1, "O": 12.1}}, "structure": {"cell": {"a": 16.58, "b": 7.74, "c": 5.49}, "sites": [["Ca", "4c", 0.153, 0.25, 0.0056], ["La", "4c", 0.3224, 0.25, 0.49], ["La", "4c", 0.4927, 0.25, 0.0045], ["Fe", "4a", 0, 0, 0], ["Fe", "8d", 0.1692, 0.0018, 0.4949], ["O", "4c", 0.0025, 0.25, 0.9386], ["O", "4c", 0.1695, 0.25, 0.5774], ["O", "4c", 0.3432, 0.25, 0.9262], ["O", "8d", 0.0707, 0.0334, 0.2738], ["O", "8d", 0.0909, 0.5355, 0.7794], ["O", "8d", 0.2371, 0.0435, 0.206]], "relaxed_in": "r²SCAN+U (U = 2.5 eV on Fe)", "starting_structure": "a calculated one from the Materials Project"}, "ground_state": {"method": "r²SCAN+U", "program": "our DFT code", "energy_above_hull_meV_per_atom": 3, "magnetic_order": "antiferromagnetic"}, "notes_on_the_results": {"notes": ["The remaining notes are on the crystal's structure and ground state.", "In its magnetic order, a distortion shifts atoms by up to 0.06 Å, which is averaged out in the structure that is given."]}, "run_times": {"this_property": ["Our DFT code, r²SCAN+U single point with Bader charges (60 atoms, 60 k-points, spin-polarised): 7.0 min on 16 vCPUs (AMD EPYC)."]}}